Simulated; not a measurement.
{"formula": "MoCoP", "space_group": "P-62m", "property": "plasma frequency and Fermi velocity", "method": {"name": "r²SCAN", "program": "The DFT code and BoltzTraP2 26.3.1", "known_error": "In our tests on 28 metals, its plasma frequencies missed the measured ones by 13% in the median and were mostly too high, most of all in the magnets Fe and FeSn, at 1.7 and 2.6 times the measured."}, "notes": ["BoltzTraP2 interpolated the bands from 190 irreducible k-points. The sums over the Fermi surface are at 300 K, without spin–orbit coupling. The plasma frequency is Drude's, unscreened. All electrons are taken to have one mean free path λ, which isn't calculated. Correlations that make electrons heavier are left out.", "These are the figures of the magnetic order that is given, and can change much with that order.", "The remaining notes are on the crystal's structure and ground state.", "r²SCAN puts the magnetic metals Cr, Fe and Co too low in energy beside many of their compounds, so one that has been made can seem unstable, most of all where that element is among its competing phases."], "caution": "The crystal's structure or ground state is in some doubt; see the notes after the results.", "values": {"plasma_frequency_eV": 2.09, "rms_fermi_velocity_1e5_m_per_s": 2.0, "resistivity_times_mean_free_path_1e-16_ohm_m2": 24.7, "lowest_plasma_frequency_eV": 2.02, "highest_plasma_frequency_eV": 2.12, "resistivity_times_mean_free_path_along_best_axis_1e-16_ohm_m2": 23.9, "resistivity_times_mean_free_path_along_worst_axis_1e-16_ohm_m2": 26.4, "spin_polarisation_of_current_percent": 1}, "structure": {"cell": {"a": 5.759, "c": 3.749}, "sites": [["Mo", "3f", 0.4092, 0, 0], ["Co", "3g", 0.7438, 0, 0.5], ["P", "1a", 0, 0, 0], ["P", "2d", "1/3", "2/3", 0.5]], "relaxed_in": "r²SCAN", "starting_structure": "a calculated one from the Alexandria database"}, "ground_state": {"method": "r²SCAN", "program": "dft", "energy_above_hull_meV_per_atom": 7, "magnetic_order": "ferromagnetic", "kind_of_order_is_decided_in_this_method": false}, "notes_on_the_results": {"notes": ["The plasma frequency is 2.12 eV in the ab plane and 2.02 along c, with a root mean square of 2.09.", "The resistivity times λ is 23.9 × 10⁻¹⁶ Ω m² in the ab plane and 26.4 along c, with a harmonic mean of 24.7.", "The mean plasma frequency is 1.49 eV for the majority spin and 1.46 eV for the minority spin, which add in squares. In these sums the two spins have 0.17 and 0.33 states per eV and atom, with root-mean-square velocities of 2.43 and 1.73 × 10⁵ m/s. With one relaxation time, the current's spin polarisation is 1%, in favour of the majority spin.", "The remaining notes are on the crystal's structure and ground state.", "The crystal lies 7 meV per atom above another structure of this formula, one from the Materials Project in space group Pnma.", "The magnetic order is undecided, since the lowest states are too close to rank with confidence. DFT often gives a metal weak moments that the real one lacks, so this one's may not be real."]}, "run_times": {"this_property": ["r²SCAN single point with band energies, 3 runs (9 atoms, 1,300 k-points, spin-polarised): from 22 s (bands at 70 k-points) to 38 s (bands at 320 k-points) on 16 vCPUs (AMD EPYC), summing to 85 s.", "BoltzTraP2, band interpolation and Boltzmann transport, 2 runs (9 atoms, 11 bands): 5 s (190 irreducible k-points) and 6 s (70 irreducible k-points) on 4 vCPUs (AMD EPYC).", "Together these used 23 vCPU-minutes."]}}